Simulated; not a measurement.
{"formula": "Mg2Sn", "space_group": "Fm-3m", "property": "the electronic and static permittivities, Born charges and optical vibrations at Γ", "method": {"name": "the dielectric response, starting from the crystal as relaxed in HSE06+D3", "program": "our DFT code", "run_in": "HSE06+D3", "as_run": ["Our DFT code calculated the response to a field and the vibrations at Γ by perturbation theory in HSE06+D3, for the relaxed crystal."], "by_quantity": ["birefringence: HSE06+D3, of the electrons alone, at long wavelengths; in size", "refractive index: HSE06+D3, of the electrons alone, at long wavelengths"], "in_general": "Perturbation theory gives the electronic permittivity and, except in most magnets, the Born charges. Where it can't take the ground state's functional, another stands in. Harmonic vibrations give the ions' part. Against measurements, r²SCAN's electronic permittivity was typically 5% off (HSE06's 2%), at worst 31% high or 66% low, and the top frequency 3%. Across 120 crystals, r²SCAN's static permittivity was typically 4% off below 20, and 21% above. Our DFT code gives the electrons' response and force constants. A repeat uses VASP. Our own scripts take slopes where runs give only forces or Berry phases, impose symmetry and sum rules, find the modes, and apply Gonze and Lee's formulas."}, "notes": ["Our DFT code calculated the response to a field and the vibrations at Γ by perturbation theory in HSE06+D3, for the relaxed crystal."], "values": {"electronic_permittivity": 14.77, "static_permittivity": 20.9, "refractive_index": 3.843, "birefringence": 0, "lowest_optical_vibration_at_Γ_in_cm⁻¹": 210, "highest_vibration_at_Γ_without_the_longitudinal_shift_in_cm⁻¹": 241, "highest_vibration_at_Γ_with_the_longitudinal_shift_in_cm⁻¹": 251}, "structure": {"cell": {"a": 6.64}, "sites": [["Mg", "8c", 0.25, 0.25, 0.25], ["Sn", "4a", 0, 0, 0]], "relaxed_in": "HSE06+D3", "starting_structure": "a measured one from the Crystallography Open Database"}, "notes_on_the_results": {"notes": ["Electronic permittivity ε∞, with the ions held: 14.77. Well below the gap and above the vibrations, the mean gives a refractive index of 3.843.", "Born charges in e, as means over directions: Mg +1.87, Sn −3.74.", "Static permittivity, with the ions free and the cell held: 20.9. The ions' part comes from the vibration at 210 cm⁻¹, whose kinetic energy is 71% Mg and 29% Sn.", "Optical vibrations at Γ, without the longitudinal shift, in cm⁻¹: 210* (×3), 241 (×3). Those marked * are infrared-active. The lowest one's kinetic energy is 71% Mg and 29% Sn, and the highest one's 100% Mg. With the field that a long polar wave brings, the highest frequency in any direction is 251 cm⁻¹, and that vibration's kinetic energy is 71% Mg and 29% Sn."]}, "run_times": {"this_calculation": ["Our DFT code, HSE06+D3 DFPT Γ-point phonons with their ground state (3 atoms, 6×6×6 k-mesh): 33 s on 16 vCPUs (AMD EPYC).", "Our DFT code, HSE06 single point (3 atoms, 4×4×4 k-mesh): 3 s on 16 vCPUs (AMD EPYC).", "Our DFT code, HSE06 DFPT permittivity and Born charges with their ground state (3 atoms, 4×4×4 k-mesh, 8×8×8 non-uniform k-mesh for the field's response in a reduced basis, 3×3×3 k-mesh for the exact exchange in that response): 61 s on 16 vCPUs (AMD EPYC).", "Together these used 26 vCPU-minutes."]}}